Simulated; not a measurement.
{"formula": "NaHoS2", "space_group": "R-3m", "property": "electric field gradients and quadrupole couplings", "method": {"name": "r²SCAN", "program": "our DFT code", "known_error": "In our tests on 74 crystals, 83 quadrupole couplings of various elements lay typically 10% from the measured ones, and within 25% four times in five, though small ones can be far off."}, "notes": ["The gradients are for atoms at rest. Vzz is the tensor's principal value of largest size. A coupling is the size of eQVzz/h, for the isotope's tabulated quadrupole moment Q (Stone, IAEA, INDC(NDS)-0833, 2021).", "Any hyperfine field from the 4f moments of Ho is left out.", "The remaining notes are on the crystal's structure and ground state.", "Ho is calculated as trivalent, with its 4f electrons held in the core, so their moment and levels are left out. Its PAW file is pslibrary's, regenerated with an added f projector that was set by agreement with VASP.", "The gap in r²SCAN is usually too narrow, but the 4f levels that are left out, above all Pr's and Tb's, can really lie inside a wide gap, and make the real one narrower still."], "caution": "The crystal's structure or ground state is in some doubt; see the notes after the results.", "values": {"sites": {"Na": {"Vzz_1e21_V_per_m2": -0.159, "asymmetry": 0.0, "Vzz_axis": "along c", "isotope": "23Na", "quadrupole_coupling_size_MHz": 0.401, "highest_NQR_line_MHz": 0.2}, "Ho": {"Vzz_1e21_V_per_m2": null}, "S": {"Vzz_1e21_V_per_m2": -0.04, "asymmetry": 0.0, "isotope": "33S", "quadrupole_coupling_size_MHz": 0.068, "highest_NQR_line_MHz": 0.034}}}, "structure": {"cell": {"a": 3.949, "c": 19.832}, "sites": [["Na", "3a", 0, 0, 0], ["Ho", "3b", 0, 0, 0.5], ["S", "6c", 0, 0, 0.2424]], "relaxed_in": "r²SCAN", "starting_structure": "a measured one from the Crystallography Open Database"}, "ground_state": {"method": "r²SCAN", "program": "our DFT code", "energy_above_hull_meV_per_atom": 0, "magnetic_order_without_4f_moments": "none"}, "notes_on_the_results": {"notes": ["In 10²¹ V/m², Vzz comes out as +2.98 (asymmetry 0.00) at Ho. That isn't given as a value, since the 4f electrons are frozen as a round shell, which leaves out their own gradient.", "The remaining notes are on the crystal's structure and ground state.", "Learned potentials relaxed some other structures of this formula and put them higher, and DFT didn't calculate them, so one may still be lower."]}, "run_times": {"this_property": ["Our DFT code, r²SCAN single point with electric field gradients (4 atoms, 500 k-points): 6 s on 4 vCPUs (AMD EPYC)."]}}